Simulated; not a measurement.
{"formula": "Ba2TbInSe5", "space_group": "Cmc2_1", "property": "effective masses", "method": {"name": "r²SCAN+rVV10 without spin–orbit coupling or phonons, as the bare bands' conductivity masses, averaged over each edge's carriers at 300 K", "program": "Our DFT code and BoltzTraP2 26.3.1", "known_error": "We have no test with 4f electrons in the core, and in our tests against HSE06 with spin–orbit coupling, r²SCAN's mean masses were 8% off for the electrons of 12 semiconductors and 13% off for the holes of nine, which were mostly too light."}, "notes": ["A carrier's mass is the harmonic mean over directions.", "The distance to the next band is the least at one k-point, among the states within 0.1 eV of the edge.", "Spin–orbit coupling on its heavy atoms can change the masses markedly.", "Real 4f levels, which are left out, can lie within the gap, and then take the place of a band edge.", "The remaining notes are on the crystal's structure and ground state.", "Tb is calculated as trivalent, with its 4f electrons held in the core, so their moment and levels are left out. Its PAW file is pslibrary's, regenerated with an added f projector that was set by agreement with VASP.", "The gap in r²SCAN+rVV10 is typically 20 to 30% too narrow, by our tests."], "structure": {"cell": {"a": 4.272, "b": 18.821, "c": 13.315}, "sites": [["Ba", "4a", 0, 0.1171, 0], ["Ba", "4a", 0, 0.1323, 0.3682], ["Tb", "4a", 0, 0.2109, 0.6644], ["In", "4a", 0, 0.4481, 0.2446], ["Se", "4a", 0, 0.0497, 0.6312], ["Se", "4a", 0, 0.291, 0.0239], ["Se", "4a", 0, 0.313, 0.3135], ["Se", "4a", 0, 0.357, 0.6815], ["Se", "4a", 0, 0.4949, 0.9162]], "relaxed_in": "r²SCAN+rVV10", "starting_structure": "a calculated one from the Open Quantum Materials Database"}, "values": {"electron_mass_mₑ": 0.27, "electron_masses_by_direction_mₑ": {"along a": 0.18, "along c": 0.28, "along b": 0.51}, "electron_density_of_states_mass_mₑ": 0.27, "effective_density_of_conduction_states_at_300_K_per_cm3": 3.6e+18, "conduction_bottom_at": "Γ", "distance_to_the_next_conduction_band_eV": 0.49, "hole_mass_mₑ": 0.99, "hole_masses_by_direction_mₑ": {"along b": 0.46, "along a": 2.3, "along c": 2.4}, "hole_density_of_states_mass_mₑ": 1.2, "effective_density_of_valence_states_at_300_K_per_cm3": 3.4e+19, "valence_top_at": "Γ", "distance_to_the_next_valence_band_eV": 0.01}, "ground_state": {"method": "r²SCAN+rVV10", "program": "our DFT code", "energy_above_hull_meV_per_atom": 0, "magnetic_order_without_4f_moments": "none"}, "run_times": {"this_property": ["Our DFT code, r²SCAN+rVV10 single point with band energies, 6 runs (18 atoms, 20 k-points): from 22 s (bands at 28 k-points) to 3.0 min (bands at 320 k-points) on 16 vCPUs (AMD EPYC), summing to 8.0 min.", "BoltzTraP2, band interpolation and Boltzmann transport (18 atoms, 8 bands, 354 irreducible k-points): 12 s on 4 vCPUs (AMD EPYC).", "Together these used 2.1 vCPU-hours."]}}